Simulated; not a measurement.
{"formula": "Cr4Mn", "space_group": "C2/m", "property": "altermagnetism and spin splitting", "method": {"name": "r²SCAN", "program": "dft", "known_error": "Its classing of a given order agreed with a second analysis for all 137 antiferromagnets in our tests, so it is as sure as the calculated order and structure."}, "notes": ["The remaining notes are on the crystal's structure and ground state.", "Another structure of this formula, one from Alexandria in space group I4/m, lies 13 meV per atom below the crystal.", "r²SCAN puts the magnetic metals Cr, Fe and Co too low in energy beside many of their compounds, so one that has been made can seem unstable, most of all where that element is among its competing phases.", "r²SCAN can give a metal moments that are too large, or that the real one lacks, and can choose the wrong order.", "r²SCAN's large moments on Cr made several metals' volumes over 5% too large in our tests."], "values": {"is_altermagnet": false, "largest_spin_moment_within_a_sphere_μB": 3.47}, "structure": {"cell": {"a": 12.408, "b": 4.207, "c": 2.599, "beta": 96.67}, "sites": [["Cr", "4i", 0.2012, 0, 0.8061], ["Cr", "4i", 0.3998, 0, 0.5948], ["Mn", "2a", 0, 0, 0]], "relaxed_in": "r²SCAN", "starting_structure": "a calculated one from the Alexandria database"}, "ground_state": {"method": "r²SCAN", "program": "dft", "energy_above_hull_meV_per_atom": 48, "magnetic_order": "antiferromagnetic"}, "notes_on_the_results": {"notes": ["In the calculated order, spins are opposed in all of the Cr1–Cr1 pairs at 2.57 Å and in all of the Cr1–Cr2 pairs at 2.59 Å. An element's sites are numbered as they come in the structure. The real crystal's pattern can be another.", "It isn't an altermagnet, since a translation takes one spin's atoms to the other's, which makes the two spins' bands the same at every k-point. None of the orders that were searched is one."]}}